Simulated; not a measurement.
{"formula": "Sr6YFe(BO3)6", "space_group": "R-3", "property": "band gap and magnetic moments under pressure", "method": {"name": "r²SCAN+U (U = 2.5 eV on Fe), from cells of slightly less and more volume with the shape and atoms relaxed, at 0 K", "program": "dft", "known_error": "In our tests of r²SCAN on nine mostly stiff crystals without moments, the gap's dE/d ln V was on average 1.0 eV from the measured one and its dE/dP 7 meV per GPa, though a soft crystal's error per GPa can be many times that, and those tests say nothing of a magnet's slopes."}, "notes": ["The remaining notes are on the crystal's structure and ground state.", "In our tests on oxides, the gap in r²SCAN with a U missed measured ones by 0.5 eV on average, and was about as often too wide as too narrow.", "r²SCAN+U can choose the wrong magnetic order, or give one to a crystal that really has none."], "caution": "The crystal's structure or ground state is in some doubt; see the notes after the results.", "values": {"gap_slope_with_pressure_meV_per_GPa": 14.4, "gap_slope_with_log_volume_eV": -1.24, "least_direct_gap_slope_with_log_volume_eV": -2.23, "log_moment_slope_with_log_volume": 0.01, "hydrostatic_bulk_modulus_GPa": 86.3}, "structure": {"cell": {"a": 12.202, "c": 9.182}, "sites": [["Sr", "18f", 0.043, 0.4714, 0.3062], ["Y", "3a", 0, 0, 0], ["Fe", "3b", 0, 0, 0.5], ["B", "18f", 0.0574, 0.1939, 0.2403], ["O", "18f", 0.0055, 0.263, 0.1904], ["O", "18f", 0.0341, 0.872, 0.1496], ["O", "18f", 0.0461, 0.1596, 0.386]], "relaxed_in": "r²SCAN+U (U = 2.5 eV on Fe)", "starting_structure": "a calculated one from the Materials Cloud three-dimensional crystals database, as copied in the data set Massive Atomic Diversity"}, "ground_state": {"method": "r²SCAN+U", "program": "dft", "energy_above_hull_meV_per_atom": 0, "band_gap_eV": 2.71, "magnetic_order": "ferromagnetic", "kind_of_order_is_decided_in_this_method": false}, "notes_on_the_results": {"notes": ["With 2% less and more volume (steps of 0.02 in ln V), and the shape and atoms relaxed, in the same magnetic order, the pressure changes by +1.82 and −1.63 GPa, which is a bulk modulus of 86.3 GPa. Each 1% of volume changes a by 0.40% and c by 0.20%.", "The r²SCAN+U gap changes by +25 meV when squeezed and by −25 meV when stretched, so dE/d ln V is −1.24 eV and dE/dP is 14.4 meV per GPa.", "The least direct gap changes by +45 meV when squeezed and by −44 meV when stretched, so its dE/d ln V is −2.23 eV and its dE/dP is 25.8 meV per GPa.", "The integral of the spin density's size, which is 0.16 μB per atom, changes by −0.02% when squeezed and by +0.02% when stretched, so d ln m/d ln V is 0.01. The net moment doesn't change.", "The remaining notes are on the crystal's structure and ground state.", "The magnetic order is undecided, since the lowest states are too close to rank with confidence. The spins lie 7.7 Å or more apart and hardly couple, so they would be paramagnetic at all but the lowest temperatures."]}, "run_times": {"this_property": ["r²SCAN+U relaxation in a fixed cell, 5 runs (32 atoms, 100 k-points, spin-polarised): from 57 s (2 steps) to 4.7 min (9 steps) on 16 vCPUs (AMD EPYC), summing to 13 min.", "r²SCAN+U single point with band energies, 3 runs (32 atoms, 100 k-points, spin-polarised): from 31 s (bands at 17 k-points) to 36 s (bands at 31 k-points) on 16 vCPUs (AMD EPYC), summing to 1.7 min.", "Together these used 3.8 vCPU-hours."]}}